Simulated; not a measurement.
{"formula": "AgP10", "space_group": "P-1", "property": "one free layer's structure and bands, and the energy to peel it off the crystal", "method": {"name": "r²SCAN+rVV10, with HSE06 for the gap that is marked so", "program": "dft", "known_error": "In our tests its exfoliation energies lay within the wide scatter of measurements for three crystals and 35% under the one measurement for a fourth, the gaps of 11 monolayers were on average a fifth narrower than tunnelling spectra give on a substrate (which itself narrows them), and the ionisation energies of three dichalcogenides were within 0.15 eV of the usual values on a substrate, so that with the narrow gaps their affinities came out 0.4 to 0.6 eV too large, while wide-gap BN's ionisation energy was 1.5 eV too small. Those tests were all without HSE06."}, "notes": ["X lies along the layer's a, and Y along its b.", "The layer's values leave out spin–orbit coupling.", "The layer was relaxed with about 14 Å of vacuum between its images, keeping its symmetry, and wasn't tested for distortions or unstable vibrations. Its cell is converged to about 0.3% by its stress, with any steps made between relaxations in fixed cells.", "The space group and the ground state are the bulk crystal's, as are the sizes of the errors in the later notes, though their warnings about the method hold for the layer too.", "The remaining notes are on the crystal's structure and ground state.", "The gap in r²SCAN+rVV10 is typically 20 to 30% too narrow, by our tests."], "caution": "Some of these results are doubtful; see the notes after them.", "structure": {"free_layer": {"layer_group_in_its_standard_setting": "p-1", "cell": {"a": 7.489, "b": 13.059, "gamma": 89.98}, "columns": ["element", "x", "y", "height_Å"], "atoms": [["Ag", 0.7504, 0.2234, -0.9], ["Ag", 0.7502, 0.9203, -0.893], ["Ag", 0.2498, 0.0797, 0.893], ["Ag", 0.2496, 0.7766, 0.9], ["P", 0.0955, 0.5714, -3.988], ["P", 0.4065, 0.5711, -3.969], ["P", 0.0987, 0.3207, -3.62], ["P", 0.0997, 0.8236, -3.619], ["P", 0.4022, 0.321, -3.61], ["P", 0.4013, 0.8233, -3.609], ["P", 0.1011, 0.074, -3.371], ["P", 0.3998, 0.074, -3.367], ["P", 0.0242, 0.6864, -2.478], ["P", 0.0257, 0.457, -2.465], ["P", 0.475, 0.6863, -2.457], ["P", 0.4723, 0.4568, -2.435], ["P", 0.0375, 0.9401, -2.068], ["P", 0.4626, 0.94, -2.062], ["P", 0.041, 0.2076, -2.028], ["P", 0.4592, 0.2075, -2.021], ["P", 0.2484, 0.6566, -1.064], ["P", 0.2473, 0.4802, -0.985], ["P", 0.2497, 0.9297, -0.636], ["P", 0.2496, 0.2322, -0.586], ["P", 0.7504, 0.7678, 0.586], ["P", 0.7503, 0.0703, 0.636], ["P", 0.7527, 0.5197, 0.985], ["P", 0.7516, 0.3434, 1.064], ["P", 0.5408, 0.7925, 2.021], ["P", 0.959, 0.7924, 2.028], ["P", 0.5374, 0.06, 2.062], ["P", 0.9625, 0.0599, 2.068], ["P", 0.5277, 0.5432, 2.435], ["P", 0.525, 0.3137, 2.457], ["P", 0.9743, 0.543, 2.465], ["P", 0.9758, 0.3136, 2.478], ["P", 0.6002, 0.926, 3.367], ["P", 0.8989, 0.926, 3.371], ["P", 0.5987, 0.1767, 3.609], ["P", 0.5978, 0.6789, 3.61], ["P", 0.9003, 0.1764, 3.619], ["P", 0.9013, 0.6793, 3.62], ["P", 0.5935, 0.4289, 3.969], ["P", 0.9045, 0.4286, 3.988]], "relaxed_in": "r²SCAN+rVV10"}, "bulk_crystal": {"cell": {"a": 7.45, "b": 11.7, "c": 12.007, "alpha": 67.09, "beta": 83.94, "gamma": 84.68}, "sites": [["Ag", "2i", 0.2275, 0.1263, 0.4631], ["Ag", "2i", 0.2226, 0.8252, 0.7658], ["P", "2i", 0.0644, 0.3094, 0.9142], ["P", "2i", 0.0625, 0.5402, 0.686], ["P", "2i", 0.0729, 0.8213, 0.4548], ["P", "2i", 0.0796, 0.0905, 0.1885], ["P", "2i", 0.1712, 0.8885, 0.2583], ["P", "2i", 0.1759, 0.6246, 0.497], ["P", "2i", 0.1811, 0.1189, -0.0008], ["P", "2i", 0.1919, 0.3515, 0.7296], ["P", "2i", 0.2227, 0.4265, 0.9752], ["P", "2i", 0.2304, 0.5996, 0.7952], ["P", "2i", 0.2482, 0.2005, 0.2389], ["P", "2i", 0.2459, 0.896, 0.5387], ["P", "2i", 0.4679, 0.9012, 0.2655], ["P", "2i", 0.4712, 0.6367, 0.5131], ["P", "2i", 0.4781, 0.1425, 0.006], ["P", "2i", 0.4974, 0.4269, 0.2912], ["P", "2i", 0.5021, 0.6556, 0.0583], ["P", "2i", 0.5042, 0.1617, 0.5359], ["P", "2i", 0.4915, 0.3743, 0.7497], ["P", "2i", 0.5055, 0.893, 0.8004]], "relaxed_in": "r²SCAN+rVV10", "starting_structure": "a guess, made by putting other elements into another crystal's structure, and relaxing or resizing it with learned potentials"}}, "values": {"exfoliation_energy_meV_per_Å2": 18.3, "exfoliation_energy_meV_per_atom": 41, "layer_band_gap_eV": 1.4, "layer_gap_is_direct": true, "layer_valence_top_at": "Y", "layer_conduction_bottom_at": "Y", "layer_band_gap_hse06_eV": 1.9, "layer_ionisation_energy_eV": 5.27, "layer_electron_affinity_eV": 3.86, "layer_magnetic_order": "none", "layer_thickness_between_outermost_nuclei_Å": 7.98, "layer_strain_when_freed_percent": {"least": -0.7, "greatest": 0.9}, "layer_spacing_in_the_crystal_Å": 9.81, "shortest_contact_between_layers_Å": 3.19}, "ground_state": {"method": "r²SCAN+rVV10", "program": "dft", "energy_above_hull_meV_per_atom": 4, "magnetic_order": "none"}, "notes_on_the_results": {"notes": ["Where the edges lie is less sure than the gap, since other valleys may come close.", "In HSE06, by the DFT code, at the same positions and without spin–orbit coupling, the layer's gap is 1.90 eV, direct or nearly so. The crystal's gap in HSE06 is 1.66 eV.", "The shortest contact between the crystal's layers is P–P, which may be partly a chemical bond, unlike those in the van der Waals crystals of our tests."]}, "run_times": {"this_property": ["r²SCAN+rVV10 single point, 15 runs (44 atoms): from 8 s (18 k-points) to 17 s (6 k-points, cell with vacuum) on 16 vCPUs (AMD EPYC), summing to 3.3 min.", "r²SCAN+rVV10 relaxation in a fixed cell, 5 runs (44 atoms, 6 k-points, cell with vacuum): from 22 s to 33 s (both of those: 6 steps) on 16 vCPUs (AMD EPYC), summing to 2.3 min.", "r²SCAN+rVV10 single point with band energies, 2 runs (44 atoms, 6 k-points, cell with vacuum): 38 s (bands at 14 k-points) and 42 s (bands at 28 k-points) on 16 vCPUs (AMD EPYC).", "HSE06 single point with band energies, 2 runs (44 atoms): 42 s (8 k-points, bands at 4 k-points) and 61 s (4 k-points, bands at 1 k-point, cell with vacuum) on 32 vCPUs (AMD EPYC).", "Together these used 2.8 vCPU-hours."]}}